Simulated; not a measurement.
{"formula": "Ti2V2Ru", "space_group": "I4/mmm", "property": "magnetic moments under pressure", "method": {"name": "r²SCAN, from cells of slightly less and more volume with the shape and atoms relaxed, at 0 K", "program": "dft", "known_error": "In our tests of r²SCAN on three strongly magnetic metals, the net moment's fall with pressure was within 12% of the measured one in two of them, but three times too small in YFe₂, and in 29 crystals whose d ln m/d ln V was 1 or more, another meta-GGA found no magnetic order in half, and typically differed by a factor of two in the rest."}, "notes": ["r²SCAN can give V, Cr or Mn moments that are too large, or that the real metal lacks, and may then make it far too soft. In one test, on ten metals in which a third or more of the atoms were of those elements and had at least 1 μB, three bulk moduli were 24 to 43% below the measured ones, and the rest within 18%.", "The remaining notes are on the crystal's structure and ground state.", "r²SCAN can give a metal moments that are too large, or that the real one lacks, and can choose the wrong order.", "r²SCAN's large moments on V made several metals' volumes over 5% too large in our tests."], "caution": "The crystal's structure or ground state is in some doubt; see the notes after the results.", "values": {"log_moment_slope_with_log_volume": 3.24, "hydrostatic_bulk_modulus_GPa": 147}, "structure": {"cell": {"a": 3.081, "c": 15.605}, "sites": [["Ti", "4e", 0, 0, 0.4026], ["V", "4e", 0, 0, 0.2027], ["Ru", "2a", 0, 0, 0]], "relaxed_in": "r²SCAN", "starting_structure": "a calculated one from the Alexandria database"}, "ground_state": {"method": "r²SCAN", "program": "dft", "energy_above_hull_meV_per_atom": 0, "magnetic_order": "antiferromagnetic"}, "notes_on_the_results": {"notes": ["With 2% less and more volume (steps of 0.02 in ln V), and the shape and atoms relaxed, in the same magnetic order, the pressure changes by +3.01 and −2.86 GPa, which is a bulk modulus of 147 GPa. Each 1% of volume changes a by 0.29% and c by 0.42%.", "The integral of the spin density's size, which is 0.81 μB per atom, changes by −7.00% when squeezed and by +5.97% when stretched, so d ln m/d ln V is 3.24.", "The remaining notes are on the crystal's structure and ground state.", "In its magnetic order, a distortion strains the crystal by up to 0.8%, which is averaged out in the structure that is given."]}, "run_times": {"this_property": ["r²SCAN relaxation in a fixed cell, 6 runs (10 atoms, 576 k-points, spin-polarised): from 31 s (2 steps) to 46 s (4 steps) on 16 vCPUs (AMD EPYC), summing to 3.9 min."]}}